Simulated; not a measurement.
{"formula": "V12CoAl3", "space_group": "Pmmm", "property": "Bader charges", "method": {"name": "r²SCAN, with Bader's analysis of the density", "program": "our DFT code", "known_error": "In our tests on over 100 crystals, our DFT code's and VASP's mean charges of an element differed by 0.01 e in the median, and by about 0.3 e at most, in perchlorates, where our DFT code's match a calculation with all the electrons."}, "notes": ["Sites are numbered by element in the order of the structure's list, and are given only where an element's atoms differ by 0.05 e or more.", "A Bader charge is not an oxidation state: in a salt it's usually smaller, and in an alloy it also counts how the atoms share the space.", "Our own script averages the atoms' charges, and gives any maximum of the density on a bond between two like atoms of a non-metal or metalloid to those atoms.", "Electrons between the atoms, as in an electride, count as an atom's unless the density has a maximum there.", "The remaining notes are on the crystal's structure and ground state.", "r²SCAN puts the magnetic metals Cr, Fe and Co too low in energy beside many of their compounds, so one that has been made can seem unstable, most of all where that element is among its competing phases."], "caution": "The crystal's structure or ground state is in some doubt; see the notes after the results.", "structure": {"cell": {"a": 4.72, "b": 4.719, "c": 9.535}, "sites": [["V", "2m", 0, 0.2559, 0], ["V", "2n", 0, 0.2386, 0.5], ["V", "2s", 0.5, 0, 0.1145], ["V", "2s", 0.5, 0, 0.3675], ["V", "4x", 0.257, 0.5, 0.2417], ["Co", "1f", 0.5, 0.5, 0], ["Al", "1h", 0.5, 0.5, 0.5], ["Al", "2q", 0, 0, 0.2489]], "relaxed_in": "r²SCAN", "starting_structure": "a calculated one from the Alexandria database"}, "values": {"mean_charges_e": {"V": 0.23, "Co": -1.56, "Al": -0.39}, "charges_of_unlike_sites_e": {"V1": 0.3, "V2": 0.12, "V3": 0.3, "V4": 0.18, "V5": 0.23, "Al1": -0.44, "Al2": -0.36}, "mean_basin_volumes_Å3": {"V": 12.7, "Co": 16.3, "Al": 14.4}}, "ground_state": {"method": "r²SCAN", "program": "our DFT code", "energy_above_hull_meV_per_atom": 79, "magnetic_order": "antiferromagnetic", "kind_of_order_is_decided_in_this_method": false}, "notes_on_the_results": {"notes": ["The remaining notes are on the crystal's structure and ground state.", "The magnetic order is undecided, since the lowest states are too close to rank with confidence. DFT often gives a metal weak moments that the real one lacks, so this one's may not be real."]}, "run_times": {"this_property": ["Our DFT code, r²SCAN single point with Bader charges (16 atoms, 448 k-points, spin-polarised): 4.4 min on 16 vCPUs (AMD EPYC)."]}}